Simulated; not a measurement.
{"formula": "NiB", "space_group": "Cmcm", "property": "phonon spectrum", "method": {"name": "harmonic phonons by finite displacements in r²SCAN", "program": "The DFT code for the forces and phonopy 4.13 for the interpolation, with our own scripts for the force constants and sums", "known_error": "In our tests on crystals that r²SCAN makes metals without moments, the entropy at 298 K was typically 2% from the measured one and at worst 13% too low (13 crystals), the highest optical frequency at Γ, without any longitudinal shift, typically 4% and at worst 14% (14), and the zone's boundary wasn't tested."}, "notes": ["The force constants are from frozen waves at 12 distinct wavevectors, on a superlattice that is at least 8 Å across.", "The electrons are smeared by 0.15 eV, which weakens any anomaly that comes from the Fermi surface.", "On a superlattice under 10 Å across the displacements may be off by 5% or more, since it has few of the long waves on which they rest.", "The sums over the modes are given whether or not the crystal survives to each temperature, and leave out anharmonicity, thermal expansion and the electrons' part.", "The k-points can move a metal's low modes far: in our tests a denser mesh raised one by half in one metal, and made a large imaginary one real in another.", "An instability that the Fermi surface causes between the calculated wavevectors could be missed, as could a weak one to a uniform strain.", "The Debye temperature is that of a Debye spectrum with the same mean frequency, and can lie far from the usual one, which rests on the sound waves.", "The dispersion's lines are in the reciprocal axes of the conventional cell, and run from Γ up to the wave that doubles the primitive cell. A point with * is interpolated, which is least sure for the lowest branches, and can make a real mode imaginary. On a superlattice under 10 Å across, a low mode with * can be off by half or more, as one was in our test of HfVGe.", "Wavevectors q are in the reciprocal axes of the conventional cell. After ≡ comes the shortest equivalent one."], "structure": {"cell": {"a": 2.917, "b": 7.308, "c": 2.964}, "sites": [["Ni", "4c", 0, 0.1467, 0.25], ["B", "4c", 0, 0.432, 0.25]], "relaxed_in": "r²SCAN", "starting_structure": "a measured one from the Crystallography Open Database"}, "values": {"has_imaginary_modes": false, "highest_frequency_cm-1": 801, "optical_frequencies_at_gamma_cm-1": [204, 247, 294, 411, 462, 496, 501, 659, 794], "frequencies_at_zone_boundary_cm-1": {"q = (1, 0, 0) ≡ (0, 1, 0)": [136, 144, 173, 195, 241, 246, 407, 473, 487, 573, 642, 773], "q = (1/2, 1/2, 1/2)": [153, 153, 230, 230, 255, 255, 486, 486, 507, 507, 709, 709], "q = (1, 0, 1/2) ≡ (0, 1, 1/2)": [168, 168, 214, 214, 286, 286, 491, 491, 513, 513, 777, 777], "q = (1/2, 1/2, 0)": [175, 184, 197, 199, 237, 266, 417, 504, 537, 575, 612, 759], "q = (0, 0, 1/2)": [186, 186, 189, 189, 226, 226, 493, 493, 499, 499, 733, 733]}, "dispersion_cm-1": {"(ζ, 0, 0)": {"ζ = 0": [0, 0, 0, 204, 247, 294, 411, 462, 496, 501, 659, 794], "ζ = 1/4*": [99, 125, 154, 204, 238, 263, 435, 496, 523, 524, 634, 777], "ζ = 1/2": [177, 178, 185, 196, 225, 261, 415, 491, 540, 566, 619, 755], "ζ = 3/4*": [148, 154, 182, 190, 246, 274, 398, 503, 522, 542, 632, 766], "ζ = 1": [136, 144, 173, 195, 241, 246, 407, 473, 487, 573, 642, 773]}, "(0, ζ, 0)": {"ζ = 0": [0, 0, 0, 204, 247, 294, 411, 462, 496, 501, 659, 794], "ζ = 1/4*": [43, 49, 91, 201, 242, 290, 410, 464, 500, 506, 657, 792], "ζ = 1/2": [86, 92, 166, 191, 228, 278, 409, 468, 496, 531, 653, 786], "ζ = 3/4*": [121, 127, 180, 208, 215, 262, 407, 471, 490, 560, 646, 777], "ζ = 1": [136, 144, 173, 195, 241, 246, 407, 473, 487, 573, 642, 773]}, "(0, 0, ζ)": {"ζ = 0": [0, 0, 0, 204, 247, 294, 411, 462, 496, 501, 659, 794], "ζ = 1/8*": [55, 57, 106, 206, 244, 288, 431, 466, 493, 501, 656, 793], "ζ = 1/4*": [108, 110, 169, 210, 234, 272, 474, 478, 487, 500, 658, 786], "ζ = 3/8*": [154, 156, 191, 215, 216, 249, 485, 489, 498, 504, 686, 768], "ζ = 1/2": [186, 186, 189, 189, 226, 226, 493, 493, 499, 499, 733, 733]}}, "density_of_states": {"bin_width_cm-1": 50, "percent_of_modes": [0, 1, 6, 16, 16, 10, 0, 0, 3, 14, 15, 1, 3, 3, 3, 7, 0]}, "mean_frequency_cm-1": 386, "mean_frequency_by_element_cm-1": {"Ni": 214, "B": 558}, "debye_temperature_of_the_mean_frequency_K": 740, "widest_gap_cm-1": 104, "branch_groups": [{"branches": 6, "range_cm-1": [0, 294], "kinetic_energy_percent": {"Ni": 96}}, {"branches": 4, "range_cm-1": [398, 575], "kinetic_energy_percent": {"B": 95}}, {"branches": 2, "range_cm-1": [612, 801], "kinetic_energy_percent": {"B": 99}}], "zero_point_energy_meV_per_atom": 71.8, "vibrational_free_energy_meV_per_atom": {"50 K": 72, "100 K": 71, "200 K": 64, "298 K": 49, "600 K": -29, "1000 K": -188}, "vibrational_entropy_J_per_K_mol_atoms": {"50 K": 0.5, "100 K": 3.4, "200 K": 10.6, "298 K": 17.1, "600 K": 31.8, "1000 K": 43.9}, "isochoric_heat_capacity_J_per_K_mol_atoms": {"50 K": 1.8, "100 K": 6.9, "200 K": 14.3, "298 K": 18.4, "600 K": 22.9, "1000 K": 24.2}, "isochoric_specific_heat_at_298_K_J_per_g_K": 0.53, "mean_on_site_force_constant_N_per_m": {"Ni": 178, "B": 209}, "rms_displacement_along_one_axis_at_298_K_Å": {"Ni": 0.064, "B": 0.067}, "rms_displacement_along_one_axis_at_0_K_Å": {"Ni": 0.039, "B": 0.055}, "rms_displacement_by_axis_at_298_K_Å": {"Ni": {"a": 0.066, "b": 0.057, "c": 0.068}, "B": {"a": 0.072, "b": 0.066, "c": 0.063}}}, "measured": ["Measured: heat capacity 34.63 J/(mol K), or 17.32 J/(K·mol of atoms) (298.15 K).", "Measured: heat capacity 34.63 J/(mol K) (298.15 K).", "Measured: standard entropy 30.1 J/(mol K), or 15.1 J/(K·mol of atoms) (298 K).", "Measured: standard entropy 30.1 J/(mol K) (298 K).", "Measured: standard entropy 30.13 J/(mol K) (298.15 K)."], "ground_state": {"method": "r²SCAN", "program": "dft", "energy_above_hull_meV_per_atom": 2, "magnetic_order": "none"}, "notes_on_the_results": {"notes": ["The zone's boundary is listed only where a wave doubles the cell. The softest mode there has 99% of its kinetic energy on Ni, and moves the atoms mostly along c. Ni moves furthest."]}, "run_times": {"this_property": ["r²SCAN single point, 43 runs: from 12 s (4 atoms, 4,480 k-points) to 2.7 min (16 atoms, 1,120 k-points) on 16 vCPUs, summing to 48 min.", "phonopy, phonon spectrum and thermal properties from given force constants (4 atoms): 2 s on 4 vCPUs (Intel Xeon).", "phonopy, phonon density of states from given force constants (4 atoms): 1 s on 4 vCPUs (Intel Xeon).", "phonopy, phonon dispersion from given force constants (4 atoms): 1 s on 4 vCPUs (Intel Xeon).", "Together these used 13 vCPU-hours."]}}